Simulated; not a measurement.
{"formula": "Na4Al3Si3O12", "space_group": "P-43n", "property": "effective masses", "method": {"name": "r²SCAN without spin–orbit coupling or phonons, as the bare bands' conductivity masses, averaged over each edge's carriers at 300 K", "program": "The DFT code and BoltzTraP2 26.3.1", "known_error": "Our tests don't cover masses that fail their checks, or that are from a gap under 0.1 eV."}, "notes": ["Carrier masses, by BoltzTraP2 on the DFT code's bands in r²SCAN without spin–orbit coupling, whose gap is 0.09 eV. They are averaged over the carriers in all of a band edge's valleys at 300 K, with one relaxation time. The figures in these notes are only a guide, and aren't given as values.", "The remaining notes are on the crystal's structure and ground state.", "r²SCAN can choose the wrong magnetic order, or give one to a crystal that really has none."], "caution": "Some of these results are doubtful; see the notes after them.", "structure": {"cell": {"a": 8.865}, "sites": [["Na", "8e", 0.176, 0.176, 0.176], ["Al", "6c", 0.25, 0.5, 0], ["Si", "6d", 0.25, 0, 0.5], ["O", "24i", 0.0647, 0.3615, 0.6488]], "relaxed_in": "r²SCAN", "starting_structure": "a calculated one from the Materials Project"}, "values": {"electron_mass_mₑ": null, "hole_mass_mₑ": null}, "ground_state": {"method": "r²SCAN", "program": "dft", "energy_above_hull_meV_per_atom": 26, "magnetic_order": "ferromagnetic", "kind_of_order_is_decided_in_this_method": false}, "notes_on_the_results": {"notes": ["Electrons, whose edge lies at Γ: 0.70 mₑ in all directions. Their density-of-states mass, that of one band with both spins which would hold as many carriers as all their valleys do, is 0.44 mₑ. At the edge's own wavevector, the next band of its spin lies 0.97 eV higher. Among the states within 0.1 eV of the edge, that vertical distance falls to about 0.83 eV. The other spin's edge lies about 1.58 eV higher.", "Holes, whose edge lies at Γ: 3.46 mₑ in all directions. Their density-of-states mass, that of one band with both spins which would hold as many carriers as all their valleys do, is 2.84 mₑ. At the edge's own wavevector, the next band of its spin lies 0.65 eV lower. Among the states within 0.1 eV of the edge, that vertical distance falls to zero. The other spin's edge lies about 4.36 eV lower.", "With a gap under 0.1 eV the masses are unsure, since a slight error in the levels could close it, or change a light mass greatly.", "The remaining notes are on the crystal's structure and ground state.", "The magnetic order is undecided, since no order with opposed spins was tried.", "In r²SCAN, a gap as narrow as this crystal's is often half the real one, or less."]}, "run_times": {"this_property": ["r²SCAN single point with band energies, 6 runs (44 atoms, 128 k-points, spin-polarised): from 67 s (bands at 10 k-points) to 5.6 min (bands at 320 k-points) on 16 vCPUs (AMD EPYC), summing to 20 min.", "BoltzTraP2, band interpolation and Boltzmann transport (44 atoms, 3 bands, 332 irreducible k-points): 5 s on 4 vCPUs (Intel Xeon).", "Together these used 5.4 vCPU-hours."]}}